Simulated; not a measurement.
{"formula": "SnS2", "space_group": "R-3m", "property": "point defect", "of": {"defect": "Sb on Sn's site", "site": ["Sn", "3a", 0, 0, 0]}, "method": {"name": "HSE06 supercell at one k-point, with the atoms held where r²SCAN+rVV10 left them after a search in PBEsol, and corrected for its size", "program": "VASP 6.6.1, with our DFT code for the band gap and the permittivities, and pydefect 0.10.1 for the correction", "known_error": "Twenty donors' levels were 0.13 eV from measured ones on average, but the eight deeper than 0.1 eV were 0.3 off and the worst 1.2."}, "notes": ["Charges from +1 to −1 were calculated, in a supercell of 63 atoms whose images lie 9.7 Å apart. There, at one mean-value k-point, away from Γ, VASP relaxed eleven defect structures with PBEsol, and then, with r²SCAN+rVV10, the best at each charge that the defect held. A relaxation stops, often at its first step in the second functional, once it is predicted to gain under 4 meV more in the first or 8 meV in the second, and that gain is counted. One that runs out of steps may have up to 50 meV left. The size correction (after Kumagai and Oba) uses a static permittivity of 5.6 to 16.9 by axis. Of two sites it is on the one that is lowest at a charge of +1, by 0.00 eV in PBEsol. Its other charges were started only there, and on another site its levels may differ.", "VASP then ran HSE06 on three of the defect's structures and on the perfect cell, with the atoms held. Those are the states that were stable in r²SCAN or might become so, and the hybrid hasn't tested any other charge. The valence-band top is the perfect cell's highest level, moved by r²SCAN's step from its k-point to the true top, and the gap of 2.3 eV is HSE06's by our DFT code. These values leave out spin–orbit coupling, which hardly changes the ground state's gap.", "Only the nearest neighbours are listed, so longer bonds may be left out.", "The remaining notes are on the crystal's structure and ground state.", "The gap in r²SCAN+rVV10 is typically 20 to 30% too narrow, by our tests."], "values": {"host_band_gap_eV": 2.27, "stable_charges": [1, 0, -1], "transition_levels": [{"charges": "+1/0", "above_valence_band_eV": 1.43, "below_conduction_band_eV": 0.84}, {"charges": "0/-1", "above_valence_band_eV": 1.93, "below_conduction_band_eV": 0.34}]}, "structure": {"cell": {"a": 3.661, "c": 53.699}, "sites": [["Sn", "3a", 0, 0, 0], ["Sn", "6c", 0, 0, 0.4445], ["S", "6c", 0, 0, 0.1385], ["S", "6c", 0, 0, 0.2494], ["S", "6c", 0, 0, 0.3606]], "relaxed_in": "r²SCAN+rVV10", "starting_structure": "a calculated one from the Materials Cloud three-dimensional crystals database, as copied in the data set Massive Atomic Diversity"}, "ground_state": {"method": "r²SCAN+rVV10", "program": "our DFT code", "energy_above_hull_meV_per_atom": 0, "magnetic_order": "none"}, "notes_on_the_results": {"notes": ["As the Fermi level rises through the gap, the defect's charge goes from +1 to 0, then −1. (+1/0) lies 1.43 eV above the valence-band top and 0.84 eV below the conduction-band bottom. (0/−1) lies 1.93 eV above the valence-band top and 0.34 eV below the conduction-band bottom.", "Counting from the valence-band top, the study from r²SCAN+rVV10's energies, in the same gap, has (+1/0) at 1.44 eV; (0/−1) at 1.88 eV.", "At a charge of +1, it has 6 S at 2.54 Å, where Sn had 6 S at 2.57 Å. At a charge of 0, with one unpaired electron and 92% of the atoms' spin on one Sb and six S, it has 6 S at 2.62 Å, where Sn had 6 S at 2.57 Å. At a charge of −1, it has 6 S at 2.71 Å, where Sn had 6 S at 2.57 Å."]}, "run_times": {"this_property": ["Our DFT code, r²SCAN single point, 2 runs (9 atoms): 4 s (49 k-points) and 8 s (200 k-points) on 4 vCPUs (AMD EPYC).", "Our DFT code, r²SCAN single point with band energies, 3 runs (9 atoms): from 6 s (49 k-points, bands at 28 k-points) to 8 s (49 k-points, bands at 39 k-points) on 4 vCPUs (AMD EPYC), summing to 21 s.", "Our DFT code, HSE06 single point with band energies (9 atoms, 49 k-points, bands at 2 k-points): 26 s on 16 vCPUs (AMD EPYC).", "Our DFT code, r²SCAN DFPT Γ-point phonons, permittivity and Born charges with their ground state (9 atoms, 100 k-points, further k-points of its own for the field's response): 23 s on 16 vCPUs (AMD EPYC).", "pydefect, finite-size charge corrections, 13 runs: 2 to 4 s each on 4 vCPUs, summing to 40 s.", "Its runs, timed or not, include those on the perfect crystal, and the semilocal search for the defect's structures."]}}